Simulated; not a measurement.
{"material": "amorphous Ta₀.₉Sc₀.₁O₂.₄ on Ga₂AsP", "family": "amorphous insulators on silicon, germanium and other cubic channels", "design": {"channel": "Ga2AsP", "host": "Ta", "guest": "Sc", "share": 0.1, "nitrogen": 0}, "what": "one periodic stack of amorphous Ta₀.₉Sc₀.₁O₂.₄ and Ga₂AsP(001), with two interfaces", "formula": "Ga48Sc4Ta32As20O98P20", "method": "A stack is periodic, with two abrupt interfaces on Ga₂AsP(001), and has no native oxide, interlayer, hydrogen or fixed charge. Both of the channel's faces end in Ga. The insulator has just enough extra anions to take the electrons of the faces' cut bonds. The channel is an unstrained, ordered cell of eight atoms, and not a random alloy. The insulator was melted and quenched between the faces by the learned potential PET-MAD, with every mass set to 25 u, under restraints that keep the channel whole, its back bonds free of anions, the anions apart and the film unpolarised. Then r²SCAN relaxed it for up to about eight steps at one k-point, with the channel's inner planes held, and lined up the two sides by the potentials at their atoms. The insulator's edges are medians over 6 cells of the glass alone, which PET-MAD quenched and r²SCAN relaxed. They are from PBE0 with 1/ε∞ of exact exchange, in one snapshot of PET-MAD's zero-point and 300 K vibrations. The channel's edges are HSE06's at r²SCAN's lattice, with the valence edge raised as spin–orbit coupling raises r²SCAN's. The code is our DFT code, but for the channel's lattice and spin–orbit shift and the glass's ε∞, which are VASP's.", "check_against_measurements": {"summary": "This method failed its check, against internal photoemission from one group on 12 channels and photoemission from seven groups on silicon. Between channels, a change in the insulator's conduction edge over the channel's valence edge was 0.68 eV off (root mean square), where 0.5 was allowed and predicting no change gives 0.70. A change of insulator was 0.69 eV off for electrons, against 0.64, and 0.87 for holes, against 0.92. Without silica, both were about twice as far off as predicting no change. Against internal photoemission, the conduction edges of insulators other than silica lay 0.5 eV too low on silicon, on average, and 0.5 eV too high on germanium. Barriers for holes were 0.7 eV too high on average, and Al₂O₃'s and HfO₂'s on silicon 0.9 to 2.3 eV too high. Nine of the alloy channels weren't compared, SiGe among them. The channel's gap, which the barrier for electrons subtracts, is unchecked, as are the density, the permittivity and the bonds.", "properties": {}}, "caveats": ["The potential feels no long-range field, and it sets where the ions near the interface end up, and so the interface's dipole. Melting eight pairs again in r²SCAN moved their mean barriers by up to 0.7 eV, and the standard errors leave that out.", "A stack has a gap if r²SCAN gives it over 0.3 eV at its one k-point. The others are averaged in, and the mean is unsound if they are the majority.", "By our own rule, a cell is partly crystallised if its cations' strongest Bragg peak is over half a perfect crystal's. Glassy ones have 0.15 to 0.4 of it, and some lie between.", "The hybrid's gaps of these glasses can miss those of real films by about 2 eV either way. Silica's is 9.9 eV against a measured 8.9 (Afanas'ev and Stesmans, 2000)."], "this_stack": {"electron_barrier_ev": 0.928, "hole_barrier_ev": 2.83, "r2scan_gap_at_one_k_point_ev": 1.937}, "mean_of_all_stacks": {"electron_barrier_ev": 0.816, "hole_barrier_ev": 2.943, "percent_with_a_gap": 100.0}, "partly_crystallised": false, "strongest_bragg_peak_of_the_cations": 0.338, "mean_atom_of_the_channel_faces": {"bonds_to_insulator_anions": 2.0, "bonds_to_insulator_cations": 0.0, "bonds_along_the_face": 0.0, "share_with_under_four_bonds": 0.062}, "largest_force_left_ev_angstrom": 0.32, "quench_ps": 13.8, "structure_from_learned_potential": {"lattice_angstrom": [[11.115, 0.0, 0.0], [0.0, 11.115, 0.0], [0.0, 0.0, 32.207]], "sites_fractional": [["Ga", 0.0131, 0.9989, 0.4347], ["Ga", 0.3002, 0.3008, 0.4334], ["Ga", 0.016, 0.4893, 0.4258], ["Ga", 0.2282, 0.7142, 0.4331], ["Ga", 0.5203, 0.9986, 0.4416], ["Ga", 0.7934, 0.2838, 0.437], ["Ga", 0.513, 0.5001, 0.4288], ["Ga", 0.7035, 0.7069, 0.4216], ["P", 0.1414, 0.3704, 0.385], ["As", 0.3895, 0.128, 0.396], ["P", 0.1339, 0.8726, 0.3921], ["As", 0.3752, 0.6219, 0.3868], ["P", 0.6444, 0.3745, 0.3902], ["As", 0.8745, 0.1197, 0.3922], ["P", 0.6158, 0.8727, 0.3898], ["As", 0.8803, 0.6245, 0.3893], ["Ga", 0.0054, 0.245, 0.3467], ["Ga", 0.254, 0.0043, 0.3487], ["Ga", 0.0085, 0.7556, 0.3463], ["Ga", 0.2481, 0.5024, 0.343], ["Ga", 0.5127, 0.2498, 0.3481], ["Ga", 0.7443, 0.0005, 0.3469], ["Ga", 0.4987, 0.7494, 0.3447], ["Ga", 0.7495, 0.5008, 0.3446], ["P", 0.125, 0.125, 0.302], ["As", 0.375, 0.375, 0.302], ["P", 0.125, 0.625, 0.302], ["As", 0.375, 0.875, 0.302], ["P", 0.625, 0.125, 0.302], ["As", 0.875, 0.375, 0.302], ["P", 0.625, 0.625, 0.302], ["As", 0.875, 0.875, 0.302], ["Ga", 0.0044, 0.0, 0.2588], ["Ga", 0.2456, 0.25, 0.2588], ["Ga", 0.0044, 0.5, 0.2588], ["Ga", 0.2456, 0.75, 0.2588], ["Ga", 0.5044, 0.0, 0.2588], ["Ga", 0.7456, 0.25, 0.2588], ["Ga", 0.5044, 0.5, 0.2588], ["Ga", 0.7456, 0.75, 0.2588], ["P", 0.125, 0.375, 0.2157], ["As", 0.375, 0.125, 0.2157], ["P", 0.125, 0.875, 0.2157], ["As", 0.375, 0.625, 0.2157], ["P", 0.625, 0.375, 0.2157], ["As", 0.875, 0.125, 0.2157], ["P", 0.625, 0.875, 0.2157], ["As", 0.875, 0.625, 0.2157], ["Ga", 0.0044, 0.25, 0.1726], ["Ga", 0.2456, 0.0, 0.1726], ["Ga", 0.0044, 0.75, 0.1726], ["Ga", 0.2456, 0.5, 0.1726], ["Ga", 0.5044, 0.25, 0.1726], ["Ga", 0.7456, 0.0, 0.1726], ["Ga", 0.5044, 0.75, 0.1726], ["Ga", 0.7456, 0.5, 0.1726], ["P", 0.125, 0.125, 0.1294], ["As", 0.375, 0.375, 0.1294], ["P", 0.125, 0.625, 0.1294], ["As", 0.375, 0.875, 0.1294], ["P", 0.625, 0.125, 0.1294], ["As", 0.875, 0.375, 0.1294], ["P", 0.625, 0.625, 0.1294], ["As", 0.875, 0.875, 0.1294], ["Ga", 0.0051, 0.003, 0.0867], ["Ga", 0.2431, 0.2518, 0.0855], ["Ga", 0.0044, 0.5042, 0.0856], ["Ga", 0.241, 0.7522, 0.0846], ["Ga", 0.501, 0.0042, 0.0853], ["Ga", 0.7418, 0.2516, 0.0869], ["Ga", 0.504, 0.504, 0.0846], ["Ga", 0.7417, 0.7468, 0.0859], ["P", 0.1271, 0.3834, 0.0422], ["As", 0.3712, 0.1311, 0.0403], ["P", 0.1204, 0.8834, 0.0401], ["As", 0.3668, 0.6251, 0.0411], ["P", 0.6292, 0.3778, 0.0421], ["As", 0.875, 0.1298, 0.0461], ["P", 0.6171, 0.8709, 0.0439], ["As", 0.8697, 0.6219, 0.0416], ["Ga", 0.9953, 0.2633, 0.004], ["Ga", 0.2545, 0.9963, 0.9958], ["Ga", 0.9645, 0.7829, 0.0041], ["Ga", 0.258, 0.488, 0.9947], ["Ga", 0.4802, 0.2861, 0.0021], ["Ga", 0.7542, 0.9903, 0.0079], ["Ga", 0.4787, 0.766, 0.9998], ["Ga", 0.7548, 0.4883, 0.9943], ["O", 0.4844, 0.4973, 0.6998], ["O", 0.4526, 0.8806, 0.5702], ["O", 0.6054, 0.3871, 0.8338], ["O", 0.612, 0.6352, 0.8411], ["Ta", 0.5092, 0.2454, 0.8183], ["Ta", 0.4895, 0.7362, 0.8166], ["Ta", 0.6351, 0.1093, 0.9184], ["O", 0.2838, 0.7043, 0.4862], ["O", 0.1062, 0.8321, 0.8127], ["O", 0.3658, 0.6003, 0.8143], ["Ta", 0.0557, 0.2889, 0.4986], ["O", 0.4092, 0.0778, 0.6045], ["Ta", 0.4422, 0.9138, 0.6285], ["Ta", 0.8353, 0.2725, 0.6619], ["Ta", 0.2872, 0.8618, 0.726], ["O", 0.5139, 0.2045, 0.8794], ["O", 0.9445, 0.4886, 0.7715], ["Ta", 0.5267, 0.6628, 0.7013], ["O", 0.8589, 0.6187, 0.8312], ["O", 0.2144, 0.4288, 0.6799], ["Ta", 0.0712, 0.1035, 0.7257], ["O", 0.2662, 0.8653, 0.6189], ["O", 0.038, 0.1321, 0.4695], ["Ta", 0.4225, 0.3357, 0.9089], ["Ta", 0.8379, 0.5615, 0.7241], ["O", 0.1637, 0.5999, 0.7601], ["O", 0.3809, 0.397, 0.9732], ["O", 0.8621, 0.0438, 0.5329], ["O", 0.8185, 0.4181, 0.6918], ["O", 0.977, 0.7887, 0.8777], ["O", 0.2391, 0.3057, 0.5961], ["O", 0.3757, 0.153, 0.8002], ["O", 0.6391, 0.1301, 0.8191], ["Ta", 0.0406, 0.0131, 0.5286], ["O", 0.7454, 0.9965, 0.9006], ["O", 0.6146, 0.6114, 0.4527], ["O", 0.3221, 0.4913, 0.5373], ["O", 0.7476, 0.2432, 0.907], ["O", 0.6624, 0.0855, 0.9746], ["O", 0.9811, 0.7092, 0.9524], ["O", 0.0462, 0.1926, 0.5457], ["Sc", 0.8424, 0.8534, 0.9156], ["O", 0.5007, 0.9882, 0.9136], ["O", 0.0771, 0.4513, 0.5197], ["Ta", 0.2317, 0.2534, 0.8088], ["Ta", 0.1396, 0.1582, 0.9155], ["O", 0.8023, 0.8904, 0.6852], ["Ta", 0.1274, 0.784, 0.6068], ["O", 0.2645, 0.2781, 0.9178], ["O", 0.1781, 0.163, 0.8534], ["O", 0.2121, 0.2899, 0.4818], ["O", 0.2232, 0.013, 0.5353], ["O", 0.6653, 0.0308, 0.4685], ["Sc", 0.9204, 0.7782, 0.8121], ["O", 0.3451, 0.6954, 0.7057], ["O", 0.211, 0.0083, 0.7395], ["O", 0.778, 0.0627, 0.7483], ["O", 0.1162, 0.5926, 0.4553], ["O", 0.0373, 0.9019, 0.5705], ["Ta", 0.9527, 0.8142, 0.7019], ["Ta", 0.1929, 0.5853, 0.5149], ["Ta", 0.3896, 0.0244, 0.5423], ["O", 0.1121, 0.614, 0.8466], ["O", 0.8455, 0.3959, 0.847], ["O", 0.1376, 0.7935, 0.7108], ["O", 0.9809, 0.5042, 0.8956], ["O", 0.0015, 0.2638, 0.9057], ["O", 0.7458, 0.2582, 0.4913], ["O", 0.0034, 0.8277, 0.6459], ["O", 0.2984, 0.3331, 0.7545], ["O", 0.2484, 0.0232, 0.9384], ["O", 0.4961, 0.3367, 0.592], ["Ta", 0.127, 0.8962, 0.8684], ["O", 0.5171, 0.7654, 0.6536], ["O", 0.1666, 0.1687, 0.6795], ["Ta", 0.3769, 0.8816, 0.9148], ["O", 0.1238, 0.3853, 0.8242], ["O", 0.3683, 0.3379, 0.8457], ["O", 0.4091, 0.4029, 0.4553], ["O", 0.5879, 0.9521, 0.7387], ["O", 0.8897, 0.3642, 0.9736], ["Sc", 0.1775, 0.6078, 0.6939], ["O", 0.9957, 0.3281, 0.6377], ["Ta", 0.6847, 0.9905, 0.7916], ["O", 0.5431, 0.2926, 0.7596], ["Ta", 0.1571, 0.3076, 0.6475], ["O", 0.812, 0.9122, 0.8173], ["O", 0.3307, 0.8099, 0.7828], ["O", 0.624, 0.6075, 0.9848], ["O", 0.1591, 0.6418, 0.6348], ["O", 0.2851, 0.9488, 0.8662], ["O", 0.4858, 0.7389, 0.9413], ["Ta", 0.9902, 0.4843, 0.8274], ["O", 0.3595, 0.8731, 0.9785], ["O", 0.9877, 0.9546, 0.7332], ["O", 0.8769, 0.7328, 0.7516], ["O", 0.0945, 0.1978, 0.7718], ["O", 0.1335, 0.6855, 0.5551], ["O", 0.3763, 0.9365, 0.6855], ["Ta", 0.8644, 0.3605, 0.9128], ["O", 0.3911, 0.1997, 0.528], ["Ta", 0.607, 0.6169, 0.9275], ["Ta", 0.7165, 0.109, 0.5163], ["O", 0.5368, 0.7072, 0.7572], ["O", 0.4207, 0.7729, 0.869], ["O", 0.9348, 0.1605, 0.6923], ["O", 0.0155, 0.9089, 0.483], ["O", 0.1818, 0.5547, 0.9484], ["O", 0.039, 0.0162, 0.8948], ["O", 0.8575, 0.8908, 0.9783], ["O", 0.7017, 0.6355, 0.6979], ["O", 0.9376, 0.3647, 0.4558], ["O", 0.5892, 0.0026, 0.6476], ["Ta", 0.2224, 0.676, 0.8038], ["O", 0.6939, 0.1814, 0.6826], ["O", 0.4973, 0.4902, 0.906], ["O", 0.4356, 0.9752, 0.489], ["O", 0.7118, 0.5131, 0.7671], ["O", 0.5994, 0.1047, 0.5569], ["O", 0.721, 0.727, 0.9096], ["Ta", 0.6926, 0.0125, 0.6988], ["O", 0.4466, 0.2459, 0.6746], ["O", 0.0925, 0.166, 0.9726], ["O", 0.5236, 0.2469, 0.9486], ["O", 0.5646, 0.886, 0.8155], ["O", 0.9732, 0.6259, 0.6938], ["O", 0.743, 0.4872, 0.9325], ["Sc", 0.5697, 0.184, 0.6231], ["Ta", 0.3663, 0.3363, 0.5591], ["Ta", 0.0794, 0.6375, 0.9136], ["O", 0.7519, 0.2566, 0.6131], ["Ta", 0.7143, 0.5095, 0.8229], ["Ta", 0.4332, 0.3433, 0.7197], ["O", 0.1952, 0.7772, 0.9066]]}, "structure_after_r2scan": {"lattice_angstrom": [[11.115, 0.0, 0.0], [0.0, 11.115, 0.0], [0.0, 0.0, 32.207]], "sites_fractional": [["Ga", 0.0222, 0.9974, 0.4345], ["Ga", 0.3045, 0.3006, 0.4325], ["Ga", 0.0219, 0.491, 0.4272], ["Ga", 0.2343, 0.7126, 0.433], ["Ga", 0.5284, 0.9946, 0.4401], ["Ga", 0.8019, 0.2837, 0.4361], ["Ga", 0.5172, 0.5001, 0.4282], ["Ga", 0.708, 0.7072, 0.422], ["P", 0.1438, 0.3703, 0.3853], ["As", 0.3942, 0.1274, 0.396], ["P", 0.1397, 0.8711, 0.3915], ["As", 0.3783, 0.6203, 0.3862], ["P", 0.6491, 0.3731, 0.3903], ["As", 0.8788, 0.1169, 0.3924], ["P", 0.6193, 0.8693, 0.3883], ["As", 0.8846, 0.6245, 0.39], ["Ga", 0.007, 0.2452, 0.3468], ["Ga", 0.2561, 0.0054, 0.3483], ["Ga", 0.0106, 0.756, 0.3462], ["Ga", 0.2487, 0.5027, 0.3429], ["Ga", 0.5146, 0.2505, 0.3478], ["Ga", 0.7456, 0.0013, 0.3465], ["Ga", 0.4995, 0.7483, 0.3439], ["Ga", 0.7512, 0.5025, 0.3448], ["P", 0.125, 0.125, 0.302], ["As", 0.375, 0.375, 0.302], ["P", 0.125, 0.625, 0.302], ["As", 0.375, 0.875, 0.302], ["P", 0.625, 0.125, 0.302], ["As", 0.875, 0.375, 0.302], ["P", 0.625, 0.625, 0.302], ["As", 0.875, 0.875, 0.302], ["Ga", 0.0044, 0.0, 0.2588], ["Ga", 0.2456, 0.25, 0.2588], ["Ga", 0.0044, 0.5, 0.2588], ["Ga", 0.2456, 0.75, 0.2588], ["Ga", 0.5044, 0.0, 0.2588], ["Ga", 0.7456, 0.25, 0.2588], ["Ga", 0.5044, 0.5, 0.2588], ["Ga", 0.7456, 0.75, 0.2588], ["P", 0.125, 0.375, 0.2157], ["As", 0.375, 0.125, 0.2157], ["P", 0.125, 0.875, 0.2157], ["As", 0.375, 0.625, 0.2157], ["P", 0.625, 0.375, 0.2157], ["As", 0.875, 0.125, 0.2157], ["P", 0.625, 0.875, 0.2157], ["As", 0.875, 0.625, 0.2157], ["Ga", 0.0044, 0.25, 0.1726], ["Ga", 0.2456, 0.0, 0.1726], ["Ga", 0.0044, 0.75, 0.1726], ["Ga", 0.2456, 0.5, 0.1726], ["Ga", 0.5044, 0.25, 0.1726], ["Ga", 0.7456, 0.0, 0.1726], ["Ga", 0.5044, 0.75, 0.1726], ["Ga", 0.7456, 0.5, 0.1726], ["P", 0.125, 0.125, 0.1294], ["As", 0.375, 0.375, 0.1294], ["P", 0.125, 0.625, 0.1294], ["As", 0.375, 0.875, 0.1294], ["P", 0.625, 0.125, 0.1294], ["As", 0.875, 0.375, 0.1294], ["P", 0.625, 0.625, 0.1294], ["As", 0.875, 0.875, 0.1294], ["Ga", 0.003, 0.0046, 0.0869], ["Ga", 0.2411, 0.2525, 0.0855], ["Ga", 0.0016, 0.506, 0.0856], ["Ga", 0.2392, 0.7521, 0.0844], ["Ga", 0.4998, 0.0046, 0.0852], ["Ga", 0.738, 0.2546, 0.0867], ["Ga", 0.4997, 0.5057, 0.0848], ["Ga", 0.7395, 0.7491, 0.0859], ["P", 0.123, 0.3844, 0.0423], ["As", 0.366, 0.1282, 0.0404], ["P", 0.1156, 0.8814, 0.0403], ["As", 0.3619, 0.6232, 0.0403], ["P", 0.6193, 0.3788, 0.041], ["As", 0.8681, 0.1287, 0.0468], ["P", 0.6119, 0.8692, 0.0435], ["As", 0.8658, 0.6243, 0.0406], ["Ga", 0.9871, 0.2642, 0.0064], ["Ga", 0.2531, 0.9876, 0.9965], ["Ga", 0.9577, 0.7877, 0.0026], ["Ga", 0.2471, 0.4917, 0.9929], ["Ga", 0.467, 0.2849, 0.0015], ["Ga", 0.7465, 0.9911, 0.0077], ["Ga", 0.4824, 0.7537, 0.9977], ["Ga", 0.7316, 0.5058, 0.9953], ["O", 0.4647, 0.4887, 0.7016], ["O", 0.4588, 0.8763, 0.5723], ["O", 0.5852, 0.3808, 0.8256], ["O", 0.6048, 0.6247, 0.844], ["Ta", 0.4852, 0.2367, 0.8166], ["Ta", 0.4877, 0.7322, 0.8161], ["Ta", 0.6275, 0.1122, 0.9182], ["O", 0.2998, 0.6957, 0.4851], ["O", 0.1058, 0.8303, 0.8117], ["O", 0.3583, 0.6024, 0.8167], ["Ta", 0.0657, 0.2859, 0.4979], ["O", 0.4268, 0.0753, 0.6057], ["Ta", 0.4549, 0.9106, 0.6309], ["Ta", 0.8545, 0.2604, 0.6557], ["Ta", 0.2898, 0.8546, 0.7242], ["O", 0.5086, 0.209, 0.8784], ["O", 0.9466, 0.4749, 0.7709], ["Ta", 0.5281, 0.6484, 0.7008], ["O", 0.8497, 0.6112, 0.8278], ["O", 0.2156, 0.4211, 0.6887], ["Ta", 0.058, 0.0798, 0.7266], ["O", 0.2746, 0.8611, 0.6222], ["O", 0.0449, 0.131, 0.4689], ["Ta", 0.4075, 0.3305, 0.9085], ["Ta", 0.8397, 0.5427, 0.7232], ["O", 0.1654, 0.5992, 0.7597], ["O", 0.3616, 0.3899, 0.971], ["O", 0.8748, 0.0351, 0.5299], ["O", 0.8335, 0.4004, 0.6902], ["O", 0.9717, 0.7898, 0.8729], ["O", 0.2515, 0.2981, 0.5996], ["O", 0.3481, 0.1365, 0.8036], ["O", 0.6153, 0.1225, 0.8151], ["Ta", 0.0557, 0.0115, 0.5286], ["O", 0.7387, 0.0036, 0.8985], ["O", 0.6182, 0.6109, 0.4521], ["O", 0.3353, 0.4859, 0.5406], ["O", 0.7349, 0.2519, 0.9103], ["O", 0.6564, 0.0869, 0.974], ["O", 0.9766, 0.7217, 0.9496], ["O", 0.0566, 0.189, 0.5453], ["Sc", 0.8487, 0.8671, 0.9137], ["O", 0.4939, 0.9893, 0.9143], ["O", 0.0916, 0.4493, 0.5179], ["Ta", 0.204, 0.2304, 0.812], ["Ta", 0.1184, 0.1481, 0.9187], ["O", 0.8121, 0.8829, 0.6823], ["Ta", 0.1394, 0.7777, 0.6062], ["O", 0.2464, 0.2607, 0.9144], ["O", 0.1384, 0.1104, 0.8521], ["O", 0.2225, 0.2805, 0.4818], ["O", 0.2385, 0.0114, 0.5355], ["O", 0.6783, 0.021, 0.4657], ["Sc", 0.9158, 0.7724, 0.8096], ["O", 0.3431, 0.6944, 0.7042], ["O", 0.2012, 0.9969, 0.739], ["O", 0.7832, 0.0826, 0.7489], ["O", 0.1249, 0.5938, 0.4557], ["O", 0.0538, 0.9041, 0.5718], ["Ta", 0.9533, 0.7962, 0.6992], ["Ta", 0.2093, 0.5804, 0.515], ["Ta", 0.404, 0.0207, 0.5428], ["O", 0.101, 0.6045, 0.8436], ["O", 0.8302, 0.3924, 0.8476], ["O", 0.1358, 0.7882, 0.7088], ["O", 0.9681, 0.5057, 0.8956], ["O", 0.9861, 0.256, 0.9063], ["O", 0.7544, 0.2507, 0.4903], ["O", 0.0067, 0.8081, 0.6431], ["O", 0.2591, 0.3265, 0.7635], ["O", 0.2396, 0.0154, 0.9393], ["O", 0.5116, 0.3273, 0.5964], ["Ta", 0.1212, 0.9141, 0.8654], ["O", 0.521, 0.7587, 0.6548], ["O", 0.1457, 0.144, 0.6799], ["Ta", 0.3715, 0.8815, 0.9151], ["O", 0.0985, 0.3576, 0.8326], ["O", 0.347, 0.325, 0.8459], ["O", 0.4119, 0.4039, 0.4548], ["O", 0.6148, 0.9508, 0.733], ["O", 0.8874, 0.3639, 0.9741], ["Sc", 0.1747, 0.6037, 0.6927], ["O", 0.0204, 0.3117, 0.6421], ["Ta", 0.6861, 0.9918, 0.7877], ["O", 0.4943, 0.2804, 0.757], ["Ta", 0.1859, 0.2882, 0.6537], ["O", 0.8146, 0.9139, 0.8132], ["O", 0.3323, 0.8067, 0.781], ["O", 0.6087, 0.6212, 0.9814], ["O", 0.1736, 0.6329, 0.6335], ["O", 0.2853, 0.9464, 0.8663], ["O", 0.4741, 0.7342, 0.9379], ["Ta", 0.9796, 0.476, 0.8281], ["O", 0.3597, 0.8679, 0.9785], ["O", 0.9783, 0.9329, 0.7357], ["O", 0.8746, 0.7149, 0.7486], ["O", 0.0727, 0.1762, 0.7729], ["O", 0.1488, 0.6844, 0.5541], ["O", 0.3872, 0.938, 0.6879], ["Ta", 0.8572, 0.364, 0.916], ["O", 0.4033, 0.1991, 0.5312], ["Ta", 0.6019, 0.6226, 0.9212], ["Ta", 0.7303, 0.0991, 0.5129], ["O", 0.5357, 0.691, 0.7561], ["O", 0.427, 0.7808, 0.8667], ["O", 0.9123, 0.1184, 0.6839], ["O", 0.0378, 0.9071, 0.483], ["O", 0.1709, 0.5631, 0.9468], ["O", 0.0202, 0.9937, 0.9056], ["O", 0.8507, 0.8954, 0.9775], ["O", 0.6993, 0.6112, 0.6963], ["O", 0.944, 0.3641, 0.4565], ["O", 0.6073, 0.9939, 0.6465], ["Ta", 0.2156, 0.6782, 0.8039], ["O", 0.6922, 0.1884, 0.6745], ["O", 0.4895, 0.4807, 0.905], ["O", 0.4503, 0.9761, 0.4895], ["O", 0.7142, 0.5004, 0.7659], ["O", 0.6123, 0.0922, 0.5543], ["O", 0.7166, 0.736, 0.9089], ["Ta", 0.7237, 0.0241, 0.6955], ["O", 0.3623, 0.2487, 0.6778], ["O", 0.0809, 0.1624, 0.9749], ["O", 0.5043, 0.2386, 0.9483], ["O", 0.5716, 0.8754, 0.8088], ["O", 0.9754, 0.6116, 0.6919], ["O", 0.7322, 0.4954, 0.9343], ["Sc", 0.5995, 0.1667, 0.6145], ["Ta", 0.3798, 0.3327, 0.5634], ["Ta", 0.0707, 0.6452, 0.9106], ["O", 0.7813, 0.2406, 0.6054], ["Ta", 0.7039, 0.4974, 0.8219], ["Ta", 0.379, 0.3497, 0.722], ["O", 0.188, 0.778, 0.9003]]}, "definitions": "The barrier for holes is the channel's valence edge less the insulator's, and that for electrons is the insulator's conduction edge less the channel's. By our own rule, the glass's valence edge passes over one filled level for every 20 anions, which in oxides usually puts it 0.2 to 0.7 eV under the highest, and with nitrogen can put it further. Its conduction edge passes over up to as many empty levels that are spread over fewer than ten atoms.", "run_times": ["r²SCAN and HSE06 on the channel's crystal in our DFT code (8 atoms): 49 s on 16 vCPUs (AMD EPYC).", "melt, quench and vibrations of the glass with PET-MAD, 6 runs (102 atoms): 1,667 to 2,326 s each on 4 vCPUs (AMD EPYC).", "r²SCAN relaxation of the glass in our DFT code, 6 runs (102 atoms): 134 to 610 s each on 16 vCPUs (AMD EPYC, Intel Xeon).", "levels of the glass in our DFT code, once with HSE06 and twice with dielectric-dependent PBE0, 6 runs (102 atoms): 219 to 523 s each on 16 vCPUs (AMD EPYC, Intel Xeon).", "melt and quench of the insulator on the channel with PET-MAD, 10 runs (222 atoms): 832 to 2,370 s each on 16 vCPUs (AMD EPYC).", "r²SCAN relaxation of the stack in our DFT code, 10 runs (222 atoms): 191 to 592 s each on 16 vCPUs (AMD EPYC, Intel Xeon)."]}